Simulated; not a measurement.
{"formula": "MnFeBr6", "space_group": "C2/c", "property": "orbital make-up of the electronic states", "method": {"name": "r²SCAN+U+rVV10 (U = 1.7 eV on Mn and 2.5 eV on Fe), with Löwdin's projections of the states", "program": "our DFT code", "known_error": "In our tests on eleven compounds of Cr to Ni, VASP's U, which acts on other orbitals than our DFT code's, gave the d states 1 to 9 points more of the valence edge, in one made the lowest empty state another band's, and moved the d states' centre up by up to 0.4 eV and the anion's p down by up to 0.6 in the five where those were compared, while another choice of orbitals often changes a share by 10 to 60% of itself."}, "notes": ["Our DFT code projects the states on free atoms' orbitals, made orthogonal by Löwdin's method, and our own script averages over energy, so counts and shares are approximate.", "A shell's centre is the mean energy of the middle 80% of its filled states, over all its element's atoms, and its marks are the means around their 10% and 90% points. Its count includes its share of the bonds, so a formally empty shell has one too.", "Energies are from the valence-band top, and states are counted down to −12 eV, or −17 for Br 4p. A shell may have gaps between its marks, so its centre is a mean and needn't be a level. Weight in a distant band can pull a mark far out, and the centre too.", "The U lowers the filled states of the shell that it acts on and raises the empty ones, so these figures depend on its size.", "The shares of the highest filled and the lowest empty state are means over any states that are degenerate with them. Those within 0.3 eV can differ, since a flatter band nearby can outweigh that state.", "The rest of the states lies in shells that aren't named, such as most elements' outer s, or in no orbital, as between the atoms. Most metals' empty p shells aren't projected on, so their neighbours' counts and shares take in part of that weight.", "These states are calculated without spin–orbit coupling, which would split Br 4p.", "The remaining notes are on the crystal's structure and ground state.", "In our tests on five chlorides and bromides, the gap in r²SCAN with a U was up to 1.5 eV too narrow.", "r²SCAN+U+rVV10 can choose the wrong magnetic order, or give one to a crystal that really has none."], "caution": "The crystal's structure or ground state is in some doubt; see the notes after the results.", "values": {"filled_shells": {"Mn 3d": {"electrons_per_atom": 5.2, "centre_eV": -3.85, "lower_mark_eV": -4.7, "upper_mark_eV": -1.7}, "Fe 3d": {"electrons_per_atom": 5.9, "centre_eV": -6.05, "lower_mark_eV": -6.7, "upper_mark_eV": -2.1}, "Br 4p": {"electrons_per_atom": 5.4, "centre_eV": -2.02, "lower_mark_eV": -4.0, "upper_mark_eV": -0.5}}, "shares_within_0.3_eV_of_the_valence_band_top_percent": {"Br 4p": 84, "Mn 3d": 14, "Fe 3d": 2, "the rest": 1}, "shares_within_0.3_eV_of_the_conduction_band_bottom_percent": {"Br 4p": 71, "Mn 3d": 26, "Fe 3d": 2, "the rest": 1}, "shares_of_the_highest_filled_state_percent": {"Br 4p": 82, "Mn 3d": 14, "Fe 3d": 3, "the rest": 1}, "shares_of_the_lowest_empty_state_percent": {"Br 4p": 69, "Mn 3d": 27, "Fe 3d": 2, "the rest": 2}}, "structure": {"cell": {"a": 6.601, "b": 10.952, "c": 12.263, "beta": 92.88}, "sites": [["Mn", "4e", 0, 0.1691, 0.25], ["Fe", "4e", 0, 0.5119, 0.25], ["Br", "8f", 0.146, 0.3342, 0.369], ["Br", "8f", 0.1708, 0.3412, 0.8752], ["Br", "8f", 0.1781, 0.0106, 0.3655]], "relaxed_in": "r²SCAN+U+rVV10 (U = 1.7 eV on Mn and 2.5 eV on Fe)", "starting_structure": "a calculated one, made by putting other elements into a structure from the Materials Project or the Crystallography Open Database and relaxing it with the learned potential PET-OMat"}, "ground_state": {"method": "r²SCAN+U+rVV10", "program": "our DFT code", "energy_above_hull_meV_per_atom": 37, "magnetic_order": "antiferromagnetic"}, "notes_on_the_results": {"notes": ["The remaining notes are on the crystal's structure and ground state.", "The crystal's relaxation began in space group P-31c with 16 atoms in the primitive cell, and didn't keep that symmetry.", "The electrons with a U may settle in several states, and this is the lowest that a search found in this cell."]}, "run_times": {"this_property": ["Our DFT code, r²SCAN+U+rVV10 single point with density of states (16 atoms, 75 k-points, 500-point k-mesh for the density of states, spin-polarised): 6.0 min on 16 vCPUs (Intel Xeon)."]}}